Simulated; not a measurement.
{"formula": "Y4Rh7Sn6", "space_group": "Im-3m", "property": "electron–phonon coupling and superconductivity", "method": {"name": "Harmonic phonons and their coupling to the electrons by linear response in PBEsol, with spin–orbit coupling, and then the isotropic Eliashberg equations, with an assumed μ* of 0.13, the conventional value (arXiv:cond-mat/9604124), which we take at the phonons' root mean square energy", "program": "dft", "known_error": "In our tests on 11 heavy superconductors it gave 0.4 to 3.4 times the measured transition temperatures, and typically 0.8 times."}, "notes": ["The mesh of phonons stands for a supercell 15 Å wide. The electrons' smearing of 0.4 eV, with which the phonons were calculated, can hide a weak charge-density wave. For the sums over the Fermi surface, the phonons and their coupling were interpolated onto a much denser mesh.", "A transition temperature of zero means that none was found down to 0.1 K.", "It's in PBEsol since we don't run r²SCAN's linear response with spin–orbit coupling."], "caution": "Some of these results are doubtful; see the notes after them.", "values": {"electron_phonon_coupling_lambda": 0.33, "lambda_by_the_element_that_moves": {"Y": 0.09, "Rh": 0.12, "Sn": 0.12}, "three_lowest_branches_share_of_lambda_percent": 9, "most_strongly_coupled_share_of_the_zone_that_gives_half_of_lambda_percent": 46, "superconducting_temperature_K": 0.0, "superconducting_temperature_at_other_mu_star_K": {"0.10": 0.16, "0.16": 0}, "superconducting_temperature_anisotropic_K": 0.0, "sommerfeld_coefficient_with_phonon_enhancement_mJ_per_K2_per_mol_of_formula_units": 29, "states_of_both_spins_at_fermi_level_per_eV_per_atom": 0.55, "plasma_energy_eV": 2.8, "root_mean_square_fermi_speed_1e6_m_per_s": 0.32, "coupling_weighted_logarithmic_mean_phonon_energy_meV": 14, "coupling_weighted_root_mean_square_phonon_energy_meV": 16, "lambda_times_mean_square_phonon_energy_meV2": 83, "phonon_energy_below_which_half_of_lambda_lies_meV": 14, "highest_phonon_energy_meV": 30}, "structure": {"cell": {"a": 8.736}, "sites": [["Y", "8c", 0.25, 0.25, 0.25], ["Rh", "2a", 0, 0, 0], ["Rh", "12d", 0.25, 0, 0.5], ["Sn", "12e", 0.3176, 0, 0]], "relaxed_in": "r²SCAN", "starting_structure": "a guess, made by putting other elements into another crystal's structure, and relaxing or resizing it with learned potentials"}, "ground_state": {"method": "r²SCAN", "program": "dft", "energy_above_hull_meV_per_atom": 0, "magnetic_order": "none"}, "notes_on_the_results": {"notes": ["The values aren't for the structure given, but for the one to which it relaxes again in PBEsol without spin–orbit coupling, where its volume is 2.5% smaller.", "The density of states is averaged over much less than 0.1 eV, and a mean over that range differs from it.", "With an eighth of the points on the mesh for the Fermi surface, λ comes out within 1%. The density of states on the mesh for the Fermi surface is 7% above the converged one, so λ is probably about as much too high. The figure that is given for the states at the Fermi level is the converged one, and not the mesh's. There were 2 runs, in which the phonons' mesh, the k-points and the Fermi surface's mesh stood for supercells of the following widths. At 15, 30 and 90 Å, the Fermi surface wasn't well resolved, and λ was 0.33. The run at 15, 30 and 120 Å gave this result. The phonons' own mesh wasn't refined."]}, "run_times": {"this_property": ["PBEsol single point, 2 runs (17 atoms): 5 s (3×3×3 k-mesh) and 13 s (7×7×7 k-mesh) on 4 vCPUs (Intel Xeon).", "PBEsol relaxation (17 atoms, 5×5×5 k-mesh, 5 steps): 15 s on 4 vCPUs (Intel Xeon).", "PBEsol+SOC DFPT electron–phonon coupling with its ground state, Boltzmann resistivity and Eliashberg equations, 2 runs (17 atoms, 4×4×4 k-mesh, 2×2×2 q-mesh): 60 min (16×16×16 fine k- and q-mesh) and 61 min (12×12×12 fine k- and q-mesh) on 60 vCPUs (Intel Xeon).", "Together these used 121 vCPU-hours."]}}